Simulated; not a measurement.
{"formula": "Cs2TeO4", "space_group": "Pnma", "property": "spin–orbit splittings at the band edges", "method": {"name": "r²SCAN with spin–orbit coupling", "program": "dft", "known_error": "In our tests on 11 semiconductors with no atom heavier than tellurium, r²SCAN's split-off energies were typically 5% under the measured ones (in Carrier and Wei, arXiv:cond-mat/0403409), while its gaps are usually too narrow, and its spin splittings have had only one test against measurement (Sakano et al., arXiv:1205.3005)."}, "notes": ["The bands, and so the gap, were made self-consistent with spin–orbit coupling, with no atom moved.", "The crystal has an inversion, which with time reversal keeps every level twofold, so no band's spins are split.", "The remaining notes are on the crystal's structure and ground state.", "The gap in r²SCAN is typically 20 to 30% too narrow, by our tests."], "caution": "The crystal's structure or ground state is in some doubt; see the notes after the results.", "structure": {"cell": {"a": 8.554, "b": 6.673, "c": 11.719}, "sites": [["Cs", "4c", 0.0028, 0.25, 0.2121], ["Cs", "4c", 0.3317, 0.25, 0.9169], ["Te", "4c", 0.2799, 0.25, 0.5791], ["O", "4c", 0.1946, 0.25, 0.4361], ["O", "4c", 0.4924, 0.25, 0.5733], ["O", "8d", 0.2099, 0.0271, 0.6534]], "relaxed_in": "r²SCAN", "starting_structure": "a calculated one from the Materials Project"}, "values": {"r²SCAN_gap_without_the_coupling_eV": 3.75, "r²SCAN_gap_with_the_coupling_eV": 3.75, "valence_top_at": "Γ", "conduction_bottom_at": "Γ", "valence_spin_splitting_meV": 0, "valence_spin_splitting_coefficient_α_eV_Å": 0, "conduction_spin_splitting_meV": 0, "conduction_spin_splitting_coefficient_α_eV_Å": 0}, "ground_state": {"method": "r²SCAN", "program": "dft", "energy_above_hull_meV_per_atom": 0, "magnetic_order": "none"}, "notes_on_the_results": {"notes": ["Without the coupling, neither edge is a threefold level that lies clear of the other bands, so no split-off energy is given.", "The remaining notes are on the crystal's structure and ground state.", "Only estimates put some other structures of this formula higher, so one may still be lower. They rest partly on a stored DFT result in the DFT code's r²SCAN+rVV10, shifted by a fit to the scale of the DFT code's r²SCAN, and partly on a structure that a learned potential relaxed, and DFT didn't."]}, "run_times": {"this_property": ["r²SCAN+SOC single point with band energies (28 atoms, 18 k-points, with a search for the band edges over many further k-points): 39 s on 16 vCPUs (AMD EPYC)."]}}